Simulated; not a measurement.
{"formula": "YIrZn2", "space_group": "Pnma", "property": "Bader charges", "method": {"name": "r²SCAN, with Bader's analysis of the density", "program": "our DFT code", "known_error": "In our tests on over 100 crystals, our DFT code's and VASP's mean charges of an element differed by 0.01 e in the median, and by about 0.3 e at most, in perchlorates, where our DFT code's match a calculation with all the electrons."}, "notes": ["A Bader charge is not an oxidation state: in a salt it's usually smaller, and in an alloy it also counts how the atoms share the space.", "Our own script averages the atoms' charges, and gives any maximum of the density on a bond between two like atoms of a non-metal or metalloid to those atoms.", "Electrons between the atoms, as in an electride, count as an atom's unless the density has a maximum there.", "The values leave out spin–orbit coupling."], "values": {"mean_charges_e": {"Y": 1.69, "Ir": -1.68, "Zn": -0.01}, "mean_basin_volumes_Å3": {"Y": 16.0, "Ir": 25.2, "Zn": 16.0}}, "structure": {"cell": {"a": 7.486, "b": 7.219, "c": 5.424}, "sites": [["Y", "4c", 0.0465, 0.25, 0.1034], ["Ir", "4c", 0.3691, 0.25, 0.8507], ["Zn", "8d", 0.1591, 0.0538, 0.5892]], "relaxed_in": "r²SCAN", "starting_structure": "a calculated one from the Alexandria database"}, "ground_state": {"method": "r²SCAN", "program": "our DFT code", "energy_above_hull_meV_per_atom": 36, "magnetic_order": "none"}, "run_times": {"this_property": ["Our DFT code, r²SCAN single point with Bader charges (16 atoms, 300 k-points): 31 s on 16 vCPUs (Intel Xeon)."]}}